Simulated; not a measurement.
{"formula": "NaAl11O17", "space_group": "P6_3/mmc", "property": "the elastic constants, and the bulk, shear and Young's moduli, in a hybrid", "method": {"name": "small strains in a hybrid, starting from the crystal as relaxed in r²SCAN0", "program": "dft", "run_in": "r²SCAN0", "as_run": ["The DFT code strained the relaxed crystal in r²SCAN0. Its stresses are corrected for a coarse k-mesh by runs of r²SCAN."], "in_general": "The crystal is strained slightly along each independent direction, in the hybrid that relaxed it and its own magnetic order. Each cell's atoms are relaxed on a coarse k-mesh, and r²SCAN's change of stress on a fine one corrects for that, except in a magnetic or correlated insulator, or where a strain nearly closes r²SCAN's gap. The moduli are Hill's means at 0 K. The DFT code relaxes the crystal and each strained cell's atoms, and gives the stresses. Our own scripts combine them and fit the constants.", "caveats": ["Real β-alumina has extra Na and O, disordered in its conducting planes. This is the ideal NaAl₁₁O₁₇."]}, "notes": ["The DFT code strained the relaxed crystal in r²SCAN0. Its stresses are corrected for a coarse k-mesh by runs of r²SCAN."], "values": {"bulk_modulus_in_GPa": 175, "shear_modulus_in_GPa": 79, "Young's_modulus_in_GPa": 206}, "structure": {"cell": {"a": 5.56, "c": 22.452}, "sites": [["Na", "2c", "1/3", "2/3", 0.25], ["Al", "2a", 0, 0, 0], ["Al", "4f", "1/3", "2/3", 0.5249], ["Al", "4f", "1/3", "2/3", 0.6754], ["Al", "12k", 0.1675, 0.335, 0.1066], ["O", "2d", "1/3", "2/3", 0.75], ["O", "4e", 0, 0, 0.1412], ["O", "4f", "1/3", "2/3", 0.0552], ["O", "12k", 0.1571, 0.3142, 0.5497], ["O", "12k", 0.4969, 0.9938, 0.1457]], "relaxed_in": "r²SCAN0", "starting_structure": "a calculated one from the Materials Project"}, "notes_on_the_results": {"notes": ["Elastic constants in GPa (atoms relaxed under strains of about 1%, x along a and y in the plane of a and b): C₁₁ = 368, C₁₂ = 142, C₁₃ = 73.6, C₃₃ = 291, C₄₄ = 42.5.", "A polycrystal, by Hill's mean: bulk modulus 175 GPa, shear modulus 78.8 GPa, Young's modulus 206 GPa, Poisson's ratio 0.30.", "Held at the hybrid's lattice and not its own, and with its atoms relaxed, r²SCAN gives a bulk modulus of 177 GPa and a shear modulus of 74.0 GPa."]}, "run_times": {"this_calculation": ["r²SCAN relaxation in a fixed cell for the elastic constants, 5 runs (58 atoms, 54 k-points): from 22 s (5 steps) to 77 s (7 steps) on 16 vCPUs, summing to 4.6 min.", "r²SCAN0 relaxation in a fixed cell for the elastic constants, 4 runs (58 atoms, 4 k-points): from 36 s (5 steps) to 52 s (6 steps) on 16 vCPUs (Intel Xeon), summing to 2.9 min.", "r²SCAN single point for the elastic constants, 4 runs (58 atoms, 4 k-points): 13 to 17 s each on 4 vCPUs (Intel Xeon), summing to 60 s.", "r²SCAN single point for the elastic constants, 4 runs (58 atoms, 54 k-points): 7 to 21 s each on 16 vCPUs (AMD EPYC), summing to 49 s.", "Together these used 2.3 vCPU-hours."]}}